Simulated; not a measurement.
{"formula": "HoAs", "space_group": "Fm-3m", "property": "Seebeck coefficient against doping and temperature", "of": {"carriers": "electrons"}, "method": {"name": "Boltzmann equation at a constant relaxation time, on HSE06's bands without spin–orbit coupling, as our own script fitted them to its levels and r²SCAN's", "program": "Our DFT code and BoltzTraP2 26.3.1", "known_error": "In our tests on five undoped semimetals at 300 K, it had the wrong sign in two, and missed the measured coefficients by 8 to 79 μV/K, while it gave another, Fe₂VAl, a false gap of about 1 eV. In later tests with our DFT code on ScAs and WSi₂, whose bands overlap by over 1 eV, it had the right signs, and missed their small coefficients by up to 7 μV/K. Our only test on a doped crystal whose bands overlap by over 0.1 eV in r²SCAN was Cu₃SbSe₄, which is really a semiconductor, and there it missed measured coefficients by up to 370 μV/K. Those tests were with spin–orbit coupling."}, "notes": ["Each mass is that of one parabolic band with as many electrons and the same conductivity or Seebeck coefficient. Those are of the electrons alone, and count the undoped crystal's own among them.", "While one sign of carrier conducts, the coefficient depends on how the relaxation time changes with energy, and not on its length. The second set of values has scattering in proportion to the density of states, which in doped crystals missed measurements by more, nearly always falling short, and sometimes had the wrong sign. Among undoped semimetals it had the measured sign in CoSi, NbP, NbAs, TaAs and ScAs, but on r²SCAN's bands not in Fe₂VAl.", "Doping only moves the Fermi level in the static crystal's bands, which is crude at 10²¹ per cm³. Phonon drag and polarons are left out, and whether the crystal can be so doped or so heated isn't calculated.", "The remaining notes are on the crystal's structure and ground state.", "Ho is calculated as trivalent, with its 4f electrons held in the core, so their moment and levels are left out. Its PAW file is pslibrary's, regenerated with an added f projector that was set by agreement with VASP."], "caution": "Some of these results are doubtful; see the notes after them.", "values": {"net_doping_per_cm3": [1e+18, 1e+19, 1e+20, 1e+21], "seebeck_coefficient_microvolt_per_K": {"300 K": [-6, -6, -7, -13], "600 K": [-10, -11, -13, -25], "900 K": [-14, -14, -18, -36]}, "seebeck_coefficient_with_scattering_by_density_of_states_microvolt_per_K": {"300 K": [-4, -5, -4, -9], "600 K": [-7, -7, -8, -14], "900 K": [-9, -10, -11, -18]}, "conductivity_over_relaxation_time_1e18_per_ohm_m_s": {"300 K": [79, 79, 81, 120], "600 K": [80, 80, 82, 120], "900 K": [82, 82, 84, 120]}, "undoped_seebeck_coefficient_microvolt_per_K": {"300 K": -6, "600 K": -10, "900 K": -14}, "undoped_seebeck_coefficient_with_scattering_by_density_of_states_microvolt_per_K": {"300 K": -4, "600 K": -7, "900 K": -9}, "undoped_conductivity_over_relaxation_time_1e18_per_ohm_m_s": {"300 K": 79, "600 K": 80, "900 K": 82}, "undoped_carriers_of_each_sign_per_cm3": {"300 K": 2.8e+20, "600 K": 2.9e+20, "900 K": 3.1e+20}, "fermi_level_above_the_conduction_band_bottom_eV": {"300 K": [0.32, 0.32, 0.35, 0.65], "600 K": [0.32, 0.32, 0.35, 0.64], "900 K": [0.32, 0.32, 0.35, 0.64]}, "conductivity_mass_in_electron_masses": {"300 K": [0.18, 0.18, 0.18, 0.24], "600 K": [0.18, 0.18, 0.19, 0.25], "900 K": [0.19, 0.19, 0.2, 0.25]}, "seebeck_mass_in_electron_masses": {"300 K": [0.45, 0.45, 0.46, 0.54], "600 K": [0.46, 0.46, 0.47, 0.54], "900 K": [0.47, 0.47, 0.48, 0.55]}, "highest_power_factor_over_relaxation_time_1e10_W_per_m_K2_s": {"300 K": 1.9, "600 K": 7.6, "900 K": 16}, "doping_at_that_power_factor_per_cm3": {"300 K": 1e+21, "600 K": 1e+21, "900 K": 1e+21}, "seebeck_coefficient_at_that_power_factor_microvolt_per_K": {"300 K": -13, "600 K": -25, "900 K": -36}, "overlap_of_these_bands_eV": 0.7}, "structure": {"cell": {"a": 5.774}, "sites": [["Ho", "4a", 0, 0, 0], ["As", "4b", 0.5, 0.5, 0.5]], "relaxed_in": "r²SCAN", "starting_structure": "a measured one from the Crystallography Open Database"}, "ground_state": {"method": "r²SCAN", "program": "our DFT code", "energy_above_hull_meV_per_atom": 0, "magnetic_order_without_4f_moments": "none"}, "notes_on_the_results": {"notes": ["The bands are r²SCAN's, corrected by a fit to HSE06's own levels at 58 k-points. Near the edges the fit misses a point that is left out of it by about 1 meV, on average.", "The bands have an overlap of 0.70 eV, against an overlap of 0.73 eV in r²SCAN. A narrow gap or an overlap can change much with the method, and these results with it. The 4f electrons of Ho are held in the core. That leaves out their moments, which would scatter the carriers, and their levels, which may lie in the gap and trap them.", "Within 0.3 eV of their bottom, the conduction bands have minima at X (3 valleys). Valleys with a barrier of under 15 meV between them count as one.", "These bands leave out spin–orbit coupling, which our DFT code can't give with the PAW files that we made to hold 4f in the core. It would change the coefficient wherever it splits or moves a band's edge. In VASP's r²SCAN, the bands have an overlap of 0.86 eV with it, and an overlap of 0.71 eV without.", "BoltzTraP2 interpolated the bands from 465 k-points that symmetry leaves distinct, and misses further points in and around the overlap by about 3 meV.", "If the real crystal has a gap, even HSE06 may leave it too narrow or closed, since the structure was relaxed without one, which can move the bonds that set it.", "The undoped crystal's own electrons and holes change the coefficient by 10 μV/K or more up to 10²⁰ per cm³ at 300 K, up to 10²⁰ at 600 K and up to 10²¹ at 900 K, and the second set's often at heavier doping and lower temperature too. Those values hang on the overlap, and on giving electrons and holes the same relaxation time.", "The undoped values hang on the overlap, and the coefficient above all on the assumption that electrons and holes have the same relaxation time.", "The highest power factor is sought among the dopings of 10¹⁷ to 10²¹ per cm³ that give the coefficient the carriers' own sign, and leave the Fermi level within 0.5 eV of the overlap. At 300, 600 and 900 K it is still rising at one of those limits. At 300, 600 and 900 K its coefficient is under 100 μV/K in size, so the carriers' own conduction of heat would leave a poor thermoelectric."]}, "run_times": {"this_property": ["Our DFT code, r²SCAN single point with band energies, 6 runs (2 atoms, 1,024 k-points): from 5 s (bands at 35 k-points) to 8 s (bands at 170 k-points) on 4 vCPUs, summing to 37 s.", "Gaussian-process model of a hybrid's correction to the bands, 3 runs: 2 to 3 s each on 4 vCPUs (AMD EPYC), summing to 7 s.", "Our DFT code, HSE06 single point with band energies, 2 runs (2 atoms, 5×5×5 k-mesh, light settings): 46 s (bands at 20 k-points) and 54 s (bands at 28 k-points) on 16 vCPUs (AMD EPYC).", "BoltzTraP2, band interpolation and Boltzmann transport (2 atoms, 4 bands, 465 irreducible k-points): 26 s on 4 vCPUs (AMD EPYC).", "BoltzTraP2, band interpolation and search for valleys (2 atoms, 4 bands, 465 irreducible k-points): 30 s on 4 vCPUs (AMD EPYC).", "Together these used 33 vCPU-minutes."]}}